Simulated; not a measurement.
{"formula": "TiO2", "space_group": "Pbcn", "property": "point defect", "of": {"defect": "interstitial H"}, "method": {"name": "HSE06 supercell at one k-point, with the atoms held where r²SCAN left them after a search in PBEsol, and corrected for its size", "program": "VASP 6.6.1, with our DFT code for the band gap and the permittivities, and pydefect 0.10.1 for the correction", "known_error": "This sort of defect wasn't checked systematically, but donors' levels deeper than 0.1 eV were 0.3 eV from measured ones on average, and anion vacancies' 0.5 eV."}, "notes": ["Charges from +1 to −1 were calculated, in a supercell of 96 atoms whose images lie 10.6 Å apart. There, at one mean-value k-point, away from Γ, VASP relaxed eleven defect structures with PBEsol, and then, with r²SCAN, the best at each charge that the defect held. A relaxation stops, often at its first step in the second functional, once it is predicted to gain under 4 meV more in the first or 8 meV in the second, and that gain is counted. One that runs out of steps may have up to 50 meV left. The size correction (after Kumagai and Oba) uses a static permittivity of 31 to 88 by axis.", "Only the nearest neighbours are listed, so longer bonds may be left out.", "In such a compound of Ti, HSE06's gap may be too wide as well as too narrow, and the levels' depths err with it.", "The remaining notes are on the crystal's structure and ground state.", "A real form can lie above another if it is made at high pressure or temperature. DFT can also misrank two forms, as r²SCAN puts rutile above anatase, and hcp Co above bcc.", "In a wide-gap oxide of Ti, V, Nb, Ta, Mo or W, the gap in r²SCAN is typically 0 to 15% below the measured edge of absorption, by our tests."], "structure": {"cell": {"a": 4.545, "b": 5.513, "c": 4.894}, "sites": [["Ti", "4c", 0, 0.1757, 0.25], ["O", "8d", 0.2289, 0.1182, 0.5808]], "relaxed_in": "r²SCAN", "starting_structure": "a measured one from the Crystallography Open Database"}, "values": {"host_band_gap_eV": 4.19, "stable_charges": [1, 0], "further_charges_may_be_stable": true, "transition_levels": [{"charges": "+1/0", "above_valence_band_eV": 3.66, "below_conduction_band_eV": 0.53}]}, "ground_state": {"method": "r²SCAN", "program": "our DFT code", "energy_above_hull_meV_per_atom": 8, "magnetic_order": "none"}, "notes_on_the_results": {"notes": ["VASP then ran HSE06 on two of the defect's structures and on the perfect cell, with the atoms held. Those are the states that were stable in r²SCAN or might become so, and the hybrid hasn't tested any other charge. The valence-band top is the perfect cell's highest level, moved by r²SCAN's step from its k-point to the true top, and the gap of 4.2 eV is HSE06's by our DFT code.", "As the Fermi level rises through the gap, the defect's charge goes from +1 to 0. (+1/0) lies 3.66 eV above the valence-band top and 0.53 eV below the conduction-band bottom. No negative state was found to be stable in the gap (but no starting structure put a second electron into the first one's distortion).", "Counting from the valence-band top, the study from r²SCAN's energies, in the same gap, has (+1/0) at 3.76 eV. That study's energy at a charge of 0 isn't plain r²SCAN's, whose self-interaction tends to spread a carrier. The trapped electron's energy is taken from its orbital, as calculated in the same structure without that carrier.", "At a charge of +1, it has 1 O at 1.02 Å. At a charge of 0, with one unpaired electron and 79% of the atoms' spin on two Ti, it has 1 O at 1.00 Å.", "With self-interaction taken out, the study in r²SCAN traps an electron 0.43 eV from the conduction-band bottom, at a charge of 0. Methods can differ by half an eV or more on such a carrier, even on one structure.", "The remaining notes are on the crystal's structure and ground state.", "The crystal lies 8 meV per atom above another structure of this formula, a measured one (COD 7206075) in space group I4_1/amd."]}, "run_times": {"this_property": ["Our DFT code, r²SCAN single point (12 atoms, 72 k-points): 7 s on 4 vCPUs (AMD EPYC).", "Our DFT code, HSE06 single point with band energies (12 atoms, 54 k-points, bands at 4 k-points): 35 s on 16 vCPUs (AMD EPYC).", "Our DFT code, r²SCAN single point with band energies (12 atoms, 192 k-points, bands at 4 k-points): 8 s on 4 vCPUs (AMD EPYC).", "Our DFT code, r²SCAN DFPT Γ-point phonons, permittivity and Born charges with their ground state (12 atoms, 72 k-points, further k-points of its own for the field's response): 19 s on 16 vCPUs (AMD EPYC).", "pydefect, finite-size charge corrections, 20 runs: 2 to 3 s each on 4 vCPUs (AMD EPYC), summing to 49 s.", "Its runs, timed or not, include those on the perfect crystal, and the semilocal search for the defect's structures."]}}